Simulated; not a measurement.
{"formula": "Be2Te7Cl6", "space_group": "Pnnm", "property": "effective masses", "method": {"name": "r²SCAN+rVV10 without spin–orbit coupling or phonons, as the bare bands' conductivity masses, averaged over each edge's carriers at 300 K", "program": "The DFT code and BoltzTraP2 26.3.1", "known_error": "In our tests against HSE06 with spin–orbit coupling, r²SCAN's mean masses were 8% off for the electrons of 12 semiconductors and 13% off for the holes of nine, which were mostly too light."}, "notes": ["A carrier's mass is the harmonic mean over directions.", "The distance to the next band is the least at one k-point, among the states within 0.1 eV of the edge.", "Spin–orbit coupling on its heavy atoms can change the masses markedly.", "Coordinates of k are in the reciprocal axes of the conventional cell.", "The remaining notes are on the crystal's structure and ground state.", "The gap in r²SCAN+rVV10 is typically 20 to 30% too narrow, by our tests.", "With spin–orbit coupling a gap in r²SCAN+rVV10 is usually too narrow, so it needn't be nearer the real one than the gap without."], "caution": "Some of these results are doubtful; see the notes after them.", "structure": {"cell": {"a": 5.427, "b": 9.772, "c": 16.58}, "sites": [["Be", "4e", 0, 0, 0.0803], ["Te", "2c", 0, 0.5, 0], ["Te", "4f", 0, 0.5, 0.2408], ["Te", "8h", 0.1689, 0.1105, 0.3699], ["Cl", "4g", 0.2437, 0.9136, 0], ["Cl", "8h", 0.143, 0.1508, 0.1453]], "relaxed_in": "r²SCAN+rVV10", "starting_structure": "a measured one from the Crystallography Open Database"}, "values": {"electron_mass_mₑ": 1.6, "electron_masses_by_direction_mₑ": {"along a": 0.6, "along c": 5.5, "along b": 18}, "electron_density_of_states_mass_mₑ": 3.6, "effective_density_of_conduction_states_at_300_K_per_cm3": 1.7e+20, "conduction_bottom_at": "Γ", "distance_to_the_next_conduction_band_eV": 0.0, "hole_mass_mₑ": 1.2, "hole_masses_by_direction_mₑ": {"along a": 0.74, "along c": 1.4, "along b": 2.8}, "hole_density_of_states_mass_mₑ": 1.9, "effective_density_of_valence_states_at_300_K_per_cm3": 6.8e+19, "valence_top_at": "near k = (0.46, 0, 0)", "distance_to_the_next_valence_band_eV": 0.0}, "ground_state": {"method": "r²SCAN+rVV10", "program": "dft", "energy_above_hull_meV_per_atom": 0, "magnetic_order": "none"}, "notes_on_the_results": {"notes": ["With spin–orbit coupling the conduction bottom is at the zone-boundary point k = (0, 0.5, 0.5), so the electrons' masses may differ from these.", "The remaining notes are on the crystal's structure and ground state.", "The ground state's band edges weren't searched for again with spin–orbit coupling, so its gap with that may be too wide."]}, "run_times": {"this_property": ["r²SCAN+rVV10 single point with band energies, 6 runs (30 atoms, 12 k-points): from 19 s (bands at 22 k-points) to 2.2 min (bands at 320 k-points) on 16 vCPUs (AMD EPYC), summing to 8.0 min.", "r²SCAN+rVV10 single point with band energies (30 atoms, 12 k-points, bands at 1 k-point): 21 s on 4 vCPUs (AMD EPYC).", "BoltzTraP2, band interpolation and Boltzmann transport (30 atoms, 10 bands, 584 irreducible k-points): 9 s on 4 vCPUs (AMD EPYC).", "Together these used 2.2 vCPU-hours."]}}